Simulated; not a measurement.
{"formula": "Li7Nb8O24", "space_group": "P1", "property": "refractive index and optical absorption", "method": {"name": "r²SCAN by independent particles, moved to HSE06's gap, without excitons, local fields, phonons or spin–orbit coupling", "program": "dft", "known_error": "We have no test on magnets, and in our tests on 54 other crystals with direct gaps over 1.2 eV, it missed the refractive index measured below the gap by 3% on average."}, "notes": ["The onsets share the error of HSE06's gap. We have no test on such magnets, and in our tests on 44 magnetic insulators of 3d metals HSE06 missed the measured gap by 0.7 eV on average.", "The remaining notes are on the crystal's structure and ground state.", "Where the moments lie on non-metals, the gap in r²SCAN can be far narrower than a hybrid functional's.", "r²SCAN can choose the wrong magnetic order, or give one to a crystal that really has none."], "caution": "Some of these results are doubtful; see the notes after them.", "structure": {"cell": {"a": 7.524, "b": 9.14, "c": 13.611, "alpha": 90.1, "beta": 75.2, "gamma": 70.89}, "sites": [["Li", "1a", 0, 0, 0], ["Li", "1a", -0.0001, 0.5015, 0.4993], ["Li", "1a", 0.1276, 0.1263, 0.6286], ["Li", "1a", 0.1251, 0.6292, 0.1229], ["Li", "1a", 0.2466, 0.2593, 0.2531], ["Li", "1a", 0.2623, 0.7518, 0.7479], ["Li", "1a", 0.3673, 0.8811, 0.377], ["Li", "1a", 0.3796, 0.3793, 0.8738], ["Li", "1a", 0.4938, 0.0098, -0.0038], ["Li", "1a", 0.4925, 0.5184, 0.502], ["Li", "1a", 0.6269, 0.6227, 0.124], ["Li", "1a", 0.6116, 0.1341, 0.6318], ["Li", "1a", 0.8818, 0.3743, 0.876], ["Li", "1a", 0.8867, 0.878, 0.3785], ["Nb", "1a", 0.0046, 0.8464, 0.5741], ["Nb", "1a", 0.0076, 0.3505, 0.0737], ["Nb", "1a", 0.1353, 0.9804, 0.1966], ["Nb", "1a", 0.1344, 0.4837, 0.6989], ["Nb", "1a", 0.259, 0.1044, 0.821], ["Nb", "1a", 0.2602, 0.6051, 0.3203], ["Nb", "1a", 0.3752, 0.7324, 0.9485], ["Nb", "1a", 0.3729, 0.2353, 0.4558], ["Nb", "1a", 0.5065, 0.3577, 0.0699], ["Nb", "1a", 0.5077, 0.8552, 0.5717], ["Nb", "1a", 0.6429, 0.483, 0.696], ["Nb", "1a", 0.6274, 1.0112, 0.2071], ["Nb", "1a", 0.7582, 0.11, 0.8199], ["Nb", "1a", 0.7558, 0.6201, 0.3174], ["Nb", "1a", 0.8678, 0.2491, 0.4304], ["Nb", "1a", 0.8848, 0.7272, 0.9382], ["O", "1a", 0.0105, 0.6486, 0.6039], ["O", "1a", 0.0363, 0.6748, 0.803], ["O", "1a", 0.0537, 0.205, 0.964], ["O", "1a", 0.0765, 0.2206, 0.1721], ["O", "1a", 0.0816, 0.7471, 0.9988], ["O", "1a", 0.1122, 0.2757, 0.4042], ["O", "1a", 0.1294, 0.7828, 0.2337], ["O", "1a", 0.1414, 0.8034, 0.4328], ["O", "1a", 0.1777, 0.3294, 0.5881], ["O", "1a", 0.1963, 0.3448, 0.7964], ["O", "1a", 0.21, 0.8648, 0.6231], ["O", "1a", 0.2409, 0.3986, 0.0294], ["O", "1a", 0.2554, 0.908, 0.8588], ["O", "1a", 0.2667, 0.9303, 0.0576], ["O", "1a", 0.3027, 0.4547, 0.2145], ["O", "1a", 0.3154, 0.4721, 0.4226], ["O", "1a", 0.341, 0.9889, 0.2471], ["O", "1a", 0.3703, 0.5186, 0.6524], ["O", "1a", 0.3719, 0.0359, 0.4841], ["O", "1a", 0.3926, 0.0515, 0.6811], ["O", "1a", 0.4313, 0.5867, 0.839], ["O", "1a", 0.4313, 0.5964, 0.0491], ["O", "1a", 0.4641, 0.1166, 0.8719], ["O", "1a", 0.4914, 0.6517, 0.278], ["O", "1a", 0.5069, 0.1804, 0.3102], ["O", "1a", 0.5089, 0.1541, 0.1071], ["O", "1a", 0.5478, 0.7137, 0.4604], ["O", "1a", 0.5578, 0.7164, 0.6678], ["O", "1a", 0.5904, 0.2369, 0.4998], ["O", "1a", 0.6092, 0.7824, 0.9245], ["O", "1a", 0.622, 0.29, 0.7359], ["O", "1a", 0.6432, 0.3025, 0.931], ["O", "1a", 0.6873, 0.8239, 0.0937], ["O", "1a", 0.694, 0.8507, 0.2954], ["O", "1a", 0.7117, 0.3768, 0.1145], ["O", "1a", 0.7428, 0.8983, 0.5288], ["O", "1a", 0.7448, 0.4207, 0.3631], ["O", "1a", 0.7743, 0.4232, 0.5575], ["O", "1a", 0.8056, 0.9805, 0.7012], ["O", "1a", 0.8178, 0.9716, 0.9174], ["O", "1a", 0.8447, 0.4831, 0.7504], ["O", "1a", 0.8727, 0.0206, 0.1511], ["O", "1a", 0.8875, 0.5331, 0.9783], ["O", "1a", 0.8936, 0.5542, 0.1806], ["O", "1a", 0.9303, 0.0772, 0.3394], ["O", "1a", 0.9586, 0.098, 0.5412], ["O", "1a", 0.961, 0.6185, 0.3721], ["O", "1a", 0.9943, 0.1523, 0.7807]], "relaxed_in": "r²SCAN", "starting_structure": "a calculated one from the Materials Project"}, "values": {"refractive_index_at_long_wavelengths": 2.18, "electronic_permittivity": 4.75, "refractive_index_at_589_nm": 2.29, "refractive_index_at_589_nm_by_polarisation": {"at 55° from b": 2.23, "at 35° from b": 2.31, "at 3° from c": 2.32}, "birefringence_at_long_wavelengths": 0.068, "birefringence_at_589_nm": 0.096, "abbe_number": null, "onset_of_direct_absorption_at_1_per_μm_eV": 2.39, "onset_above_band_gap_eV": 0.06, "onset_of_direct_absorption_at_10_per_μm_eV": 5.37, "direct_absorption_at_589_nm_per_μm": 0, "efficiency_of_an_ideal_solar_cell_0.5_μm_thick_by_direct_absorption_percent": 14.1}, "ground_state": {"method": "r²SCAN", "program": "dft", "energy_above_hull_meV_per_atom": 41, "magnetic_order": "ferromagnetic", "kind_of_order_is_decided_in_this_method": false}, "notes_on_the_results": {"notes": ["Every transition is moved up by 1.26 eV, which makes the least direct gap 2.34 eV, as in HSE06. That is also its band gap. The calculated cell is nearly 8 copies of a smaller one, whose bands it folds together, so the least direct gap here may be an indirect gap of that smaller cell.", "The transition across r²SCAN's least direct gap, at Γ in this cell's folded zone, is forbidden or nearly so: its Kane energy 2|p|²/m is under 0.01 eV. No transition at that point up to 3.0 eV higher has a mean Kane energy of 1 eV.", "Some polarisation reaches 1 per μm at 2.37 eV, and at 2.46 eV all of them do, a spread of 0.09 eV. The first polarisation lies at 19° from c and the last at 48° from a, 90° apart.", "Up to 9 eV, the mean ε₂, smoothed by 0.1 eV, has peaks of 0.74 at 2.7 eV and 8.9 at 6.8 eV.", "The mean index rises by 0.1113 from 656 to 486 nm, for an Abbe number of 11.6, which doesn't count, since the crystal absorbs at or near those wavelengths.", "Sunlight (AM1.5G) offers 8.4 mA/cm² above the band gap of 2.34 eV, of which a film 500 nm thick on a mirror, with no reflection at its front, absorbs 7.5. With only the radiative loss of a perfect absorber with that gap, a film's efficiency would be 14.1%. That is as uncertain as the absorption near the edge.", "The shift exceeds the gap that it corrects, so the strength of the absorption near the edge is uncertain. Where that absorption is strong, the index is uncertain too, even at long wavelengths. In a magnet one shift for all transitions is crude, and those within an ion's own shell, which colour many such crystals, are missing.", "The remaining notes are on the crystal's structure and ground state.", "The magnetic order is undecided, since the lowest states are too close to rank with confidence."]}, "run_times": {"this_property": ["HSE06 single point with band energies (78 atoms, 6 k-points, bands at 6 k-points, spin-polarised): 2.8 min on 32 vCPUs (AMD EPYC).", "r²SCAN single point with independent-particle optics (78 atoms, 64 k-points, 548 bands, k·p interpolation between the k-points, spin-polarised): 15 min on 16 vCPUs (AMD EPYC).", "r²SCAN single point with independent-particle optics (78 atoms, 64 k-points, 1 k-point for the optics, 174 empty bands, spin-polarised): 17 min on 16 vCPUs (AMD EPYC).", "Together these used 10 vCPU-hours."]}}